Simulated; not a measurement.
{"property": "adsorption energy beyond DFT", "adsorbate": "Hacac", "adsorbate_name": "acetylacetone (enol)", "adsorbate_formula": "C5H8O2", "surface": "Ru(0001), with a full layer of H in fcc hollows", "series": ["Adsorption of the β-diketones on Ru(0001), with a full layer of H in fcc hollows, changing the end groups", "Adsorption of Hacac on Ru(0001), changing how the surface is ended"], "definition": "The energy of the slab with one adsorbate, less those of the relaxed clean slab and the free adsorbate, so that a negative one means binding. It has no zero-point, thermal or spin–orbit term.", "slab": "The slab was cut from the bulk crystal, with 4 atomic layers. The lowest 2 are held at the bulk's places. Its cell has 64 Ru and 16 H, and one adsorbate on one side, which is 0.99 per nm².", "structures": "A value beyond DFT is from single points on r²SCAN+rVV10's lattice and structures, and not at its own minimum. The structure with the adsorbate is the lowest found in which it stays whole, from poses that learned potentials proposed. No atom of it is within bonding distance of the surface, and it has no ordinary hydrogen bond.", "methods": {"RPA": "Exact exchange and the RPA's correlation on PBEsol's orbitals, with PAW, cutoffs of 570 eV for the orbitals and 200 eV for the response, and the DFT code's own corrections for that cutoff and for the mesh. It takes the whole slab, without spin, in a cell 24 Å high, with a shifted 2×2 mesh, and the free adsorbate in a box. The slab has Fermi–Dirac smearing of 0.1 eV.", "the functionals": "Plane-wave PAW DFT, with a dipole correction and Gaussian smearing of 0.2 eV, extrapolated to none. r²SCAN+rVV10 relaxed the slabs at a cutoff of 570 eV with a shifted 2×2 mesh, and their energies are single points with a shifted 3×3 mesh. rev-vdW-DF2 and vdW-DF2 each relaxed the lowest structure and its references again, with no search of its own (so a looser form may be lower in it) and with the slab scaled to its own lattice, at 510 eV (570 for vdW-DF2). The free adsorbate is in a box, at Γ with 0.01 eV of smearing, relaxed from a conformer that the learned potential OrbMol chose. The DFT code's cutoffs are the middle of a smooth edge, and its single points have its search for lower electronic states. The slab's runs have no spin."}, "known_errors": {"beyond DFT": "This sort of face and adsorbate is unchecked against measurements. Against 16 measured energies of NH₃ and small organic molecules on Cu, Ag, Au and Pt, RPA erred by 0.12 eV (18%) on average, and missed our marks for changes between like cases; r²SCAN+rVV10 erred by 0.22 eV (31%) in the same cases. In tests of convergence alone, a finer mesh or a higher response cutoff moved the RPA by 0.01 eV (1%) on average.", "the functionals": "This sort of face wasn't checked against measurements. On others r²SCAN+rVV10 mostly bound small adsorbates too strongly, with mean errors of 23% for atoms, radicals and CO on bare metals, 31% for other molecules there and 41% on bare conducting compounds. Against the RPA on its own structures, on Cu, Ru, Mo and TiN, r²SCAN+rVV10 bound molecules more strongly by 0.42 eV on average (44%, in 38 cases), and atoms and radicals by 0.45 eV (12%, in 17). rev-vdW-DF2 did so by 21% and 13%. In 70 random cases, two searches that were at least as thorough as this one differed by over 0.05 eV in five (by up to 1.2 eV, or about 50%), and in a sixth only one of them found a minimum with the molecule whole. So a lower structure is missed in a few per cent or more. In 25 cases, 1.3 to 2 times the area moved the energy by 0.02 eV on average (1%), and 0.19 at most. On ten metallic faces two more held layers moved CO's and O's energies by 0.06 eV on average (2%), and by 0.13 at most."}, "adsorption_energy_eV": {"RPA": -0.5, "r²SCAN+rVV10": -0.67, "rev-vdW-DF2": -0.55, "vdW-DF2": -0.53}, "agreement": "All the methods agree on the sign.", "structure": {"about": "In Å, from the slab's nearest atom, with z along the outward normal.", "cell_ang": [[10.788, 0.0, 0.0], [-5.394, 9.343, 0.0], [0.0, 0.0, 28.0]], "adsorbate": ["C 1.58 5.26 2.81", "C 1.48 3.77 2.66", "O 2.52 3.10 2.50", "C 0.20 3.15 2.74", "C 0.10 1.77 2.72", "C -1.17 1.03 2.87", "O 1.17 1.02 2.57", "H 0.74 5.77 2.34", "H 2.52 5.62 2.39", "H 1.56 5.50 3.88", "H -0.70 3.75 2.85", "H -1.15 0.48 3.82", "H -2.03 1.69 2.85", "H -1.26 0.28 2.08", "H 1.95 1.70 2.50"], "nearest_atoms_of_the_slab": ["H 0.00 0.00 0.00", "H -2.70 0.00 0.01", "H 2.70 4.69 0.00", "H 1.35 2.34 0.00", "H 0.00 4.69 0.01", "H 1.36 7.02 0.01", "H -1.36 2.33 0.01", "H 4.06 2.33 0.01", "H 2.71 0.00 0.01", "Ru -1.35 0.79 -1.03", "H 4.05 7.01 0.01", "H -1.34 7.01 0.01", "Ru 1.35 5.46 -1.03", "Ru 2.70 3.12 -1.02", "H -4.04 2.34 0.01", "H -2.69 4.68 0.01", "Ru 1.35 0.79 -1.03", "Ru 4.05 5.46 -1.03", "Ru 0.00 3.12 -1.02", "Ru 0.00 -1.55 -1.03", "H 5.39 4.68 0.01", "Ru -2.70 -1.55 -1.03"]}, "run_times": ["the RPA on PBEsol's orbitals, in the DFT code, 2 runs (80 to 95 atoms): 182 to 199 s each on one H200.", "the RPA on PBEsol's orbitals, for the free adsorbate, in the DFT code (15 atoms): 66 s on one H100."]}